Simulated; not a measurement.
{"formula": "Co3O4", "space_group": "Fd-3m", "property": "the elastic constants, and the bulk, shear and Young's moduli", "method": {"name": "small strains, starting from the crystal as relaxed in PBE+U (U = 3.32 eV on Co)", "program": "our DFT code", "run_in": "PBE+U", "as_run": ["Our DFT code strained the relaxed crystal, in PBE+U."], "in_general": "The cell is strained slightly along each independent direction, its atoms are relaxed, and the elastic constants are read from the stresses, in the ground state's own method and magnetic order. The moduli are Hill's means for a dense polycrystal at 0 K. They say how a perfect crystal gives at first, and nothing of when it yields or breaks. Our DFT code, VASP or ABINIT gives the forces and stresses, and our own scripts fit the constants to them. Outside our DFT code they also relax the atoms, and they correct VASP's stress for its cutoff."}, "notes": ["Our DFT code strained the relaxed crystal, in PBE+U."], "structure": {"origin_choice": 2, "cell": {"a": 8.163}, "sites": [["Co", "8a", 0.125, 0.125, 0.125], ["Co", "16d", 0.5, 0.5, 0.5], ["O", "32e", 0.2641, 0.2641, 0.2641]], "relaxed_in": "PBE+U (U = 3.32 eV on Co)", "starting_structure": "a measured one from the Crystallography Open Database"}, "values": {"bulk_modulus_in_GPa": 201, "shear_modulus_in_GPa": 84, "Young's_modulus_in_GPa": 222}, "notes_on_the_results": {"notes": ["Elastic constants in GPa (atoms relaxed under strains of about 1%, averaged over magnetic domains): C₁₁ = 285, C₁₂ = 159, C₄₄ = 103.", "A polycrystal, by Hill's mean: bulk modulus 201 GPa, shear modulus 84.2 GPa, Young's modulus 222 GPa, Poisson's ratio 0.32."]}, "run_times": {"this_calculation": ["Our DFT code, PBE+U relaxation in a fixed cell for the elastic constants, 5 runs (28 atoms, 64 k-points, spin-polarised): from 27 s (3 steps) to 1.9 min (5 steps) on 16 vCPUs (AMD EPYC), summing to 5.2 min."]}}